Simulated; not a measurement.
{"formula": "Ba3SrO4", "space_group": "Cmmm", "property": "point defect", "of": {"defect": "Li on Sr's site"}, "method": {"name": "HSE06 supercell at one k-point, with the atoms held where r²SCAN left them after a search in PBEsol, and corrected for its size", "program": "VASP 6.6.1, with our DFT code for the band gap and the permittivities, and pydefect 0.10.1 for the correction", "known_error": "Only two deep acceptors' levels were checked, which were 0.06 and 0.13 eV deeper than measured; it binds localised holes less deeply than our study in r²SCAN, by up to 2 eV in the widest gaps."}, "notes": ["Charges from +1 to −1 were calculated, in a supercell of 48 atoms whose images lie 10.2 Å apart. There, at one mean-value k-point, away from Γ, VASP relaxed ten defect structures with PBEsol, and then, with r²SCAN, the best at each charge that the defect held. A relaxation stops, often at its first step in the second functional, once it is predicted to gain under 4 meV more in the first or 8 meV in the second, and that gain is counted. One that runs out of steps may have up to 50 meV left. The size correction (after Kumagai and Oba) uses a static permittivity of 49 to 64 by axis.", "This Li has no valence electron left to give once the defect's charge is −1, so at +1 the further holes are on the host's atoms. Only the nearest neighbours are listed, so longer bonds may be left out.", "The remaining notes are on the crystal's structure and ground state.", "The gap in r²SCAN is typically 20 to 30% too narrow, by our tests."], "caution": "Some of these results are doubtful; see the notes after them.", "structure": {"cell": {"a": 7.719, "b": 10.903, "c": 3.853}, "sites": [["Ba", "2a", 0, 0, 0], ["Ba", "4f", 0.25, 0.25, 0.5], ["Sr", "2b", 0.5, 0, 0], ["O", "4h", 0.2595, 0, 0.5], ["O", "4i", 0, 0.2559, 0]], "relaxed_in": "r²SCAN", "starting_structure": "a calculated one from the Alexandria database"}, "values": {"host_band_gap_eV": 3.4, "stable_charges": [1, -1], "transition_levels": [{"charges": "+1/-1", "above_valence_band_eV": 0.39, "below_conduction_band_eV": 3.0}]}, "ground_state": {"method": "r²SCAN", "program": "our DFT code", "energy_above_hull_meV_per_atom": 24, "magnetic_order": "none"}, "notes_on_the_results": {"notes": ["VASP then ran HSE06 on three of the defect's structures and on the perfect cell, with the atoms held. Those are the states that were stable in r²SCAN or might become so, and the hybrid hasn't tested any other charge. The valence-band top is the perfect cell's highest level, moved by r²SCAN's step from its k-point to the true top, and the gap of 3.4 eV is HSE06's by our DFT code.", "As the Fermi level rises through the gap, the defect's charge goes from +1 to −1. (+1/−1) lies 0.39 eV above the valence-band top and 3.00 eV below the conduction-band bottom. It takes more than one electron at once (negative U), and there the charge 0 lies 0.34 eV higher.", "Counting from the valence-band top, the study from r²SCAN's energies, in the same gap, has (+1/0) at 0.29 eV; (0/−1) at 0.38 eV. That study's energy at a charge of 0 isn't plain r²SCAN's, whose self-interaction tends to spread a carrier. The trapped hole's energy is taken from its orbital, as calculated in the same structure without that carrier.", "At a charge of −1, it has 3 O at 2.00 to 2.58 Å, where Sr had 6 O at 2.67 Å (of which 3 O are now 3.44 to 3.69 Å away), and lies 0.9 Å off the site. At a charge of +1, it has 3 O at 1.94 to 2.24 Å, where Sr had 6 O at 2.67 Å (of which 3 O are now 3.00 to 3.71 Å away), and lies 0.9 Å off the site, and one O atom has moved 2.9 Å off its site, and two O have formed a bond of 1.49 Å.", "With self-interaction taken out, the study in r²SCAN traps a hole 0.38 eV from the valence-band top, at a charge of 0. Methods can differ by half an eV or more on such a carrier, even on one structure.", "HSE06 often makes so wide a gap too narrow, by a few tenths of an eV or, in the widest, by over 2 eV, so levels may lie further from one edge or both than is given, and one just inside the true gap may be missed."]}, "run_times": {"this_property": ["Our DFT code, r²SCAN single point (8 atoms, 54 k-points): 5 s on 4 vCPUs (AMD EPYC).", "Our DFT code, HSE06 single point with band energies (8 atoms, 54 k-points, bands at 1 k-point): 27 s on 16 vCPUs (AMD EPYC).", "Our DFT code, r²SCAN single point with band energies (8 atoms, 128 k-points, bands at 4 k-points): 7 s on 4 vCPUs (AMD EPYC).", "Our DFT code, r²SCAN DFPT Γ-point phonons, permittivity and Born charges with their ground state (8 atoms, 96 k-points, further k-points of its own for the field's response): 20 s on 16 vCPUs (AMD EPYC).", "pydefect, finite-size charge corrections, 19 runs: 2 to 3 s each on 4 vCPUs (AMD EPYC), summing to 44 s.", "Its runs, timed or not, include those on the perfect crystal, and the semilocal search for the defect's structures."]}}